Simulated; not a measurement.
{"formula": "LaSc2Pd2", "space_group": "I4/mmm", "property": "orbital make-up of the electronic states", "method": {"name": "r²SCAN, with Löwdin's projections of the states", "program": "our DFT code", "known_error": "In our tests on 61 crystals, our DFT code and VASP agreed within 0.05 eV on a centre and 1 point on a share nine times in ten, but another choice of orbitals often changes a share by 10 to 60% of itself, and typically moves a centre by 0.1 eV, or by 0.3 for an early metal's d and 0.7 for a metal's p."}, "notes": ["Our DFT code projects the states on free atoms' orbitals, made orthogonal by Löwdin's method, and our own script averages over energy, so counts and shares are approximate.", "A shell's centre is the mean energy of the middle 80% of its filled states, over all its element's atoms, and its marks are the means around their 10% and 90% points. Its count includes its share of the bonds, so a formally empty shell has one too.", "Energies are from the Fermi level, and states are counted down to −12 eV, or −17 for La 5d and Sc 3d. A shell may have gaps between its marks, so its centre is a mean and needn't be a level. Weight in a distant band can pull a mark far out, and the centre too.", "Densities of states are of both spins, and are converged to about 5%, except beside narrow peaks and in dips. Those at the Fermi level are averaged over about 0.1 eV, so beside a steep edge they take in its tail.", "The rest of the states lies in shells that aren't named, such as most elements' outer s, or in no orbital, as between the atoms. Most metals' empty p shells aren't projected on, so their neighbours' counts and shares take in part of that weight.", "The d shells of La and Sc are wide enough to take in part of the neighbours' states, so their weight in the filled states and at the Fermi level can be too high.", "The f shell of La is empty in the free atom, so its count is mixed in from other states, and its weight in the filled states and at the Fermi level depends much on the projection."], "values": {"filled_shells": {"La 5d": {"electrons_per_atom": 2.1, "centre_eV": -1.77, "lower_mark_eV": -4.1, "upper_mark_eV": -0.1}, "La 4f": {"electrons_per_atom": 0.1, "centre_eV": -1.72, "lower_mark_eV": -4.0, "upper_mark_eV": -0.1}, "Sc 3d": {"electrons_per_atom": 1.7, "centre_eV": -1.89, "lower_mark_eV": -4.0, "upper_mark_eV": -0.2}, "Pd 4d": {"electrons_per_atom": 9.2, "centre_eV": -3.76, "lower_mark_eV": -4.4, "upper_mark_eV": -3.1}}, "states_at_the_fermi_level_per_eV_per_atom": 1.29, "mean_states_per_eV_per_atom_in_ranges_from_the_fermi_level": {"−1.5 to 0 eV": 0.61, "−0.3 to 0 eV": 0.95, "0 to 0.3 eV": 1.49, "0 to 1.5 eV": 1.47}, "shares_at_the_fermi_level_percent": {"Sc 3d": 42, "La 5d": 35, "Pd 4d": 6, "La 4f": 2, "the rest": 14}, "states_at_the_fermi_level_per_eV_per_atom_of_its_element": {"La 5d": 2.25, "La 4f": 0.14, "Sc 3d": 1.36, "Pd 4d": 0.2}}, "structure": {"cell": {"a": 4.449, "c": 11.722}, "sites": [["La", "2a", 0, 0, 0], ["Sc", "4d", 0, 0.5, 0.25], ["Pd", "4e", 0, 0, 0.3841]], "relaxed_in": "r²SCAN", "starting_structure": "a calculated one from the Alexandria database"}, "ground_state": {"method": "r²SCAN", "program": "our DFT code", "energy_above_hull_meV_per_atom": 82, "magnetic_order": "none"}, "notes_on_the_results": {"notes": ["Within 1.5 eV of the Fermi level the density of states, per eV and atom and averaged over about 0.1 eV, is highest (2.11) at +1.15 eV. Within 1.5 eV of the Fermi level it is lowest (0.36) at the lower end of that range."]}, "run_times": {"this_property": ["Our DFT code, r²SCAN single point with density of states (5 atoms, 9×9×9 k-mesh, 16×16×16 k-mesh for the density of states): 64 s on 4 vCPUs (Intel Xeon)."]}}